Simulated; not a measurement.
{"property": "core-level binding energies and their shifts (XPS)", "surface": "bare β-Si₃N₄(0001)", "species": "N2O (nitrous oxide), adsorbed whole. Its O is bonded to 1 Si of the surface; 1 of its N is bonded to 1 N and 1 Si of the surface.", "structure_from": "r²SCAN+rVV10 in our DFT code relaxed it, after a search with a learned potential. It's the lowest structure found in which the adsorbate stays whole, and its reactions, which may lead lower, weren't searched for. In that functional it lies at -2.60 eV from the clean slab and the free adsorbate.", "series": ["Core levels after adsorption of oxidants on bare β-Si₃N₄(0001), changing the oxidant", "Core levels after adsorption of N2O on β-Si₃N₄(0001), changing how the surface is ended"], "slab": "The slab was cut from the bulk crystal, with five atomic planes. Its lowest layers are held at the bulk's places, and their cut bonds are capped with H. Its top was annealed with the learned potential PET-MAD-S 1.6, and r²SCAN+rVV10 then chose among several forms. Here its cell has 45 Si, 62 N, 18 H and O in all, on 1.50 nm², which makes 0.67 of the added species per nm². This is the cleaved face, whose threefold Si and twofold N atoms have states in the gap. The crystal's own narrow channels run straight through the slab, to its held back. The clean face is metastable, as a rearranged form of a slab of 123 atoms lies about 1.5 eV lower in r²SCAN+rVV10.", "definition": "A binding energy is the energy that takes one electron out of that atom's core shell, with the other electrons relaxed and the nuclei held, as in the main line of an X-ray photoelectron spectrum (XPS). It counts from the clean face's vacuum level, with the substrate's own lines held where they are on the clean face, as spectra are aligned in practice. A measured spectrum counts from the sample's Fermi level, and so lies several eV lower, so it's the distances between the lines here, the substrate's included, that compare with one. A shift is this line less the other, so that a positive one is a higher binding energy. Its initial-state part is the change in the depth of the shell's Kohn–Sham level without a hole, and its final-state part is the rest, which is negative where the hole is better screened. Satellites, multiplets and vibrations are left out.", "method": "Plane-wave PAW DFT in VASP 6.6.1, in r²SCAN, HSE06 and PBEsol, all on that one structure, with a cutoff of 450 eV, real-space projectors, Gaussian smearing of 0.05 eV, the Γ point, and the Coulomb kernel cut off across the vacuum. The PAW files are Si_GW, N_GW, H and O. Each energy is the difference of two self-consistent total energies, with and without the hole (ΔSCF). The hole is spherical and has no spin, and the rest of the core is frozen. The runs have no spin. The electron leaves the slab. Our own classical correction turns the thin slab, with a hole in every cell, into a thick solid with one hole. It treats the hole as a charge in a layered dielectric (after Komsa and Pasquarello, Phys. Rev. Lett. 110, 095505, 2013), whose permittivity is the slab's own answer to a field in r²SCAN. With a hole the bands' fillings are held, with few or no empty bands, so VASP's warnings of too few bands and of their order are expected. The energy is minimised until a step gains under 3 meV, or for at most 16 steps (twice, if those still gain over 30), in PBEsol from the ground state's orbitals, and then in each other functional from the last one's. That aims at the state which grows out of the ground state, though where the hole pulls an empty level down, electrons can drift into it. Charges are Bader's, from critic2, and count the hole's own. They're only a rough guide to a shift, since a hole makes its atom's basin swell, and the border between two atoms of one element moves easily. So a species' gain of Bader electrons overstates what the hole draws from the slab, most of all where its atom is bonded to the surface. A bond here is a distance within about 0.4 Å of the sum of two covalent radii.", "scale": "The calculation gives only differences, so each functional is made to match one measured line of each element, which no shift depends on: O 1s at 539.9 eV in H2O gas (as given by Ozaki et al., 2016); N 1s at 405.52 eV in NH3 gas (as given by Jana and Herbert, 2023); Si 2p3/2 at 107.1 eV in SiH4 gas (our estimate from the 107.3 eV that Ozaki et al., 2016 give for Si 2p, which we take for the doublet's centre).", "known_errors": "Our lab check was on OH, water and small molecules on oxides, half of them on TiO₂. r²SCAN missed 14 measured shifts between two lines of one element in one sample by 0.30 eV on average, or 11% of their mean size (HSE06 by 0.31 eV and PBEsol by 0.29 eV), and by 1.1 at most, and had the right sign in 14 of the 14 of 0.2 eV or more. It missed 4 distances between lines of unlike elements by 0.34 eV on average, or 0.16% (HSE06 by 0.26 eV and PBEsol by 0.53 eV), and by 0.5 at most. That met our own marks. It had no case like this one, with such a species on this sort of substrate, so these values' errors may be larger. On the molecules by which we chose the PAW files, r²SCAN's shifts differed on average from those of all-electron PySCF, whose whole core relaxes, by 0.03 eV for O (2%; 8 molecules; 0.05 eV in the final-state part alone), 0.04 eV for N (1%; 8 molecules; 0.02 eV in the final-state part alone) and 0.18 eV for Si (7%; 6 molecules; 0.11 eV in the final-state part alone). In tests on a few insulators and semiconductors, a line moved by 0.03 eV on average and 0.16 at most with the holes twice as far apart, at the same coverage (21 holes, in PBEsol); by 0.03 eV on average and 0.10 at most with a thicker slab (9 holes, in PBEsol); by 0.01 eV on average and 0.08 at most with a finer k-mesh (15 holes, in PBEsol); by 0.03 eV on average and 0.13 at most with a cutoff of 600 eV and exact projectors (9 holes, in r²SCAN). Between our thin slabs of one compound, the distance of the substrate's own lines from each other varies by up to about 0.4 eV (0.7 in SrTiO₃). No shift of a surface species from a free molecule was checked against measurements, and such a one also has the error of the face's vacuum level. The lines are for this coverage, and include the field of the species in the other cells. In three PBEsol tests outside metals, a quarter of the coverage moved a line by 0.14 to 0.37 eV, or 14 to 27% of the species' change to the vacuum level. A line also depends on its structure: bonds 0.02 Å shorter moved one molecule's Hf 4f by 0.22 eV.", "substrate": {"about": "Its own lines are of a hole on one atom near the clean slab's middle, which is only 3 Å under its outermost atoms, moved by their initial-state shifts to the mean of that element's atoms there.", "binding_energy_eV": {"Si 2p3/2": {"r²SCAN": 106.81, "HSE06": 106.81, "PBEsol": 106.73}, "N 1s": {"r²SCAN": 402.64, "HSE06": 402.66, "PBEsol": 402.81}}, "standard_deviation_of_those_atoms'_levels_in_r²SCAN_eV": {"Si": 0.15, "N": 0.25}, "electronic_permittivity_in_the_slab's_middle_in_r²SCAN": 4.3, "change_of_the_vacuum_level_from_the_clean_face's_in_r²SCAN_eV": 0.1}, "lines": [{"line": "O 1s", "atom": "O1", "which_is": "O in N2O, bonded to N, and to Si of the surface", "atoms_like_it_with_itself": 1, "bond_lengths_ang": {"N": [1.38], "surface Si": [1.69]}, "height_over_the_clean_face's_outermost_heavy_atom_ang": 1.2, "doubt": "Its energy was slow to settle, probably as electrons drifted into a level that the hole pulls down. So every functional's value may include some or all of that transfer, and a measured line may be split, or lie higher. ", "binding_energy_eV": {"r²SCAN": 538.71, "HSE06": 538.77, "PBEsol": 538.81}, "shifts": [{"from": "free N2O's O bonded to N", "eV": {"r²SCAN": -3.09, "HSE06": -2.91, "PBEsol": -3.01}, "initial-state_part_in_r²SCAN_eV": -0.29, "final-state_part_in_r²SCAN_eV": -2.8}], "in_r²SCAN": {"bader_charge_without_and_with_the_hole_e": [-0.91, -0.54], "species'_gain_of_bader_electrons_with_the_hole": 0.43, "correction_for_the_hole's_images_already_included_eV": 1.93}}, {"line": "N 1s", "atom": "N2", "which_is": "N in N2O, bonded to N, and to N and Si of the surface", "atoms_like_it_with_itself": 1, "bond_lengths_ang": {"N": [1.26], "surface N": [1.37], "surface Si": [2.16]}, "height_over_the_clean_face's_outermost_heavy_atom_ang": 0.5, "doubt": "Its energy was slow to settle, probably as electrons drifted into a level that the hole pulls down. So every functional's value may include some or all of that transfer, and a measured line may be split, or lie higher. ", "binding_energy_eV": {"r²SCAN": 407.29, "HSE06": 407.6, "PBEsol": 407.34}, "shifts": [{"from": "the substrate's own line", "eV": {"r²SCAN": 4.65, "HSE06": 4.95, "PBEsol": 4.53}, "initial-state_part_in_r²SCAN_eV": 4.64, "final-state_part_in_r²SCAN_eV": 0.01}, {"from": "free N2O's N bonded to N", "eV": {"r²SCAN": -1.23, "HSE06": -1.12, "PBEsol": -1.13}, "initial-state_part_in_r²SCAN_eV": 2.08, "final-state_part_in_r²SCAN_eV": -3.31}], "in_r²SCAN": {"bader_charge_without_and_with_the_hole_e": [-0.33, -0.57], "species'_gain_of_bader_electrons_with_the_hole": 0.76, "correction_for_the_hole's_images_already_included_eV": 1.86}}, {"line": "N 1s", "atom": "N3", "which_is": "N in N2O, bonded to N and O", "atoms_like_it_with_itself": 1, "bond_lengths_ang": {"N": [1.26], "O": [1.38]}, "height_over_the_clean_face's_outermost_heavy_atom_ang": 1.4, "doubt": "Its energy was slow to settle, probably as electrons drifted into a level that the hole pulls down. So every functional's value may include some or all of that transfer, and a measured line may be split, or lie higher. ", "binding_energy_eV": {"r²SCAN": 406.57, "HSE06": 406.93, "PBEsol": 406.66}, "shifts": [{"from": "the substrate's own line", "eV": {"r²SCAN": 3.93, "HSE06": 4.28, "PBEsol": 3.85}, "initial-state_part_in_r²SCAN_eV": 4.19, "final-state_part_in_r²SCAN_eV": -0.26}, {"from": "free N2O's N bonded to N and O", "eV": {"r²SCAN": -6.03, "HSE06": -5.92, "PBEsol": -5.73}, "initial-state_part_in_r²SCAN_eV": -2.07, "final-state_part_in_r²SCAN_eV": -3.96}], "in_r²SCAN": {"bader_charge_without_and_with_the_hole_e": [0.23, -0.14], "species'_gain_of_bader_electrons_with_the_hole": 0.73, "correction_for_the_hole's_images_already_included_eV": 1.85}}, {"line": "Si 2p3/2", "atom": "Si4", "which_is": "surface Si bonded to 3 N, and to O of the species", "atoms_like_it_with_itself": 1, "bond_lengths_ang": {"N": [1.72, 1.75, 1.76], "species O": [1.69]}, "height_over_the_clean_face's_outermost_heavy_atom_ang": -0.2, "binding_energy_eV": {"r²SCAN": 108.2, "HSE06": 108.27, "PBEsol": 108.04}, "shifts": [{"from": "the substrate's own line", "eV": {"r²SCAN": 1.39, "HSE06": 1.45, "PBEsol": 1.31}, "initial-state_part_in_r²SCAN_eV": 1.26, "final-state_part_in_r²SCAN_eV": 0.13}], "in_r²SCAN": {"bader_charge_without_and_with_the_hole_e": [3.08, 3.0], "correction_for_the_hole's_images_already_included_eV": 1.84}}, {"line": "N 1s", "atom": "N5", "which_is": "surface N bonded to 2 Si, and to N of the species", "atoms_like_it_with_itself": 1, "bond_lengths_ang": {"Si": [1.74, 1.75], "species N": [1.37]}, "height_over_the_clean_face's_outermost_heavy_atom_ang": -0.3, "binding_energy_eV": {"r²SCAN": 404.87, "HSE06": 404.93, "PBEsol": 404.99}, "shifts": [{"from": "the substrate's own line", "eV": {"r²SCAN": 2.24, "HSE06": 2.27, "PBEsol": 2.18}, "initial-state_part_in_r²SCAN_eV": 2.0, "final-state_part_in_r²SCAN_eV": 0.24}], "in_r²SCAN": {"bader_charge_without_and_with_the_hole_e": [-1.35, -1.14], "correction_for_the_hole's_images_already_included_eV": 1.87}}, {"line": "Si 2p3/2", "atom": "Si6", "which_is": "surface Si bonded to 3 N, and to N of the species", "atoms_like_it_with_itself": 1, "bond_lengths_ang": {"N": [1.61, 1.72, 1.81], "species N": [2.16]}, "height_over_the_clean_face's_outermost_heavy_atom_ang": -0.3, "binding_energy_eV": {"r²SCAN": 107.36, "HSE06": 107.5, "PBEsol": 107.24}, "shifts": [{"from": "the substrate's own line", "eV": {"r²SCAN": 0.55, "HSE06": 0.69, "PBEsol": 0.52}, "initial-state_part_in_r²SCAN_eV": 0.65, "final-state_part_in_r²SCAN_eV": -0.1}], "in_r²SCAN": {"bader_charge_without_and_with_the_hole_e": [2.97, 2.75], "correction_for_the_hole's_images_already_included_eV": 1.81}}], "agreement_of_the_functionals": {"shifts_whose_sign_they_agree_on": 8, "shifts_whose_sign_they_disagree_on": 0, "their_mean_span": "0.23 eV, or 8% of the shifts' mean size"}, "clean_face's_top_atoms'_binding_energies_in_r²SCAN_eV": ["N bonded to 3 Si, 0.0 Å deep: 404.16", "Si bonded to 3 N, 0.5 Å deep: 107.24", "N bonded to 2 Si, 0.2 Å deep: 401.74", "Si bonded to 4 N, 1.6 Å deep: 106.64", "N bonded to 3 Si, 1.7 Å deep: 402.12", "N bonded to 3 Si, 1.7 Å deep: 402.98"], "structure": {"about": "In Å, with z along the outward normal. The atoms with lines are numbered, and the rest of the species and the slab's nearest atoms follow.", "cell_ang": [[13.158, 0.0, 0.0], [-6.579, 11.395, 0.0], [0.0, 0.0, 19.0]], "atoms": ["O1 0.00 0.00 0.00", "N2 -2.06 -0.06 -0.73", "N3 -1.26 -0.53 0.13", "Si4 0.20 0.85 -1.45", "N5 -1.55 0.90 -1.56", "Si6 -3.68 -1.21 -1.57", "N -3.09 -2.71 -1.47", "N 0.76 0.08 -2.88", "N -3.46 -0.28 -2.99", "Si -2.48 1.13 -3.02", "N 0.92 2.44 -1.23", "N -5.45 -1.26 -1.21", "N -1.42 1.07 -4.39", "Si -2.72 -3.55 -2.85", "N -3.43 2.52 -2.92", "Si -3.88 -1.15 -4.41", "Si 2.60 2.44 -1.70", "Si 0.31 0.87 -4.38", "N 1.02 -2.36 -1.47", "Si -6.34 0.15 -1.68", "Si -6.33 -2.69 -1.70", "Si 1.48 -1.53 -2.85", "Si 0.16 3.92 -1.71", "N 3.36 1.05 -1.45", "N -0.99 3.74 -2.94", "N -3.14 -2.71 -4.38", "N -5.59 1.55 -1.44", "N -5.60 -1.32 -4.37", "N 1.00 2.46 -4.36", "N -5.73 -3.67 -2.95"]}, "run_times": ["the ground state of a slab in VASP, in PBEsol and then r²SCAN and then HSE06, with its answer to a field (126 atoms): 1,145 s on 16 vCPUs (AMD EPYC).", "a core hole of a slab in VASP, in PBEsol and then r²SCAN and then HSE06, 6 runs (126 atoms): 702 to 1,162 s each on 16 vCPUs (AMD EPYC)."]}